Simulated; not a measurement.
{"formula": "YCuSe2", "space_group": "Pnma", "property": "effective masses", "method": {"name": "r²SCAN without spin–orbit coupling or phonons, as the bare bands' conductivity masses, averaged over each edge's carriers at 300 K", "program": "The DFT code and BoltzTraP2 26.3.1", "known_error": "In our tests against HSE06 with spin–orbit coupling, r²SCAN's mean masses were 8% off for the electrons of 12 semiconductors and 13% off for the holes of nine, which were mostly too light."}, "notes": ["A carrier's mass is the harmonic mean over directions.", "The distance to the next band is the least at one k-point, among the states within 0.1 eV of the edge.", "Coordinates of k are in the reciprocal axes of the conventional cell.", "The remaining notes are on the crystal's structure and ground state.", "r²SCAN puts Cu's and Ag's filled d levels too high, so such a compound's gap is typically 0.6 to 1.1 eV too narrow, and can close."], "caution": "The crystal's structure or ground state is in some doubt; see the notes after the results.", "structure": {"cell": {"a": 14.009, "b": 4.103, "c": 6.534}, "sites": [["Y", "4c", 0.1318, 0.25, 0.0083], ["Cu", "4c", 0.4569, 0.25, 0.872], ["Se", "4c", 0.295, 0.25, 0.7476], ["Se", "4c", 0.4573, 0.25, 0.2513]], "relaxed_in": "r²SCAN", "starting_structure": "a calculated one from the Alexandria database"}, "values": {"electron_mass_mₑ": 0.79, "electron_masses_by_direction_mₑ": {"along b": 0.31, "along c": 3.6, "along a": 3.8}, "electron_density_of_states_mass_mₑ": 2.1, "effective_density_of_conduction_states_at_300_K_per_cm3": 7.9e+19, "conduction_bottom_at": "near k = (0, 0, 0.3)", "distance_to_the_next_conduction_band_eV": 0.0, "hole_mass_mₑ": 0.89, "hole_masses_by_direction_mₑ": {"along b": 0.6, "along c": 1.1, "along a": 1.3}, "hole_density_of_states_mass_mₑ": 0.9, "effective_density_of_valence_states_at_300_K_per_cm3": 2.2e+19, "valence_top_at": "Γ", "distance_to_the_next_valence_band_eV": 0.0}, "ground_state": {"method": "r²SCAN", "program": "dft", "energy_above_hull_meV_per_atom": 13, "magnetic_order": "none"}, "notes_on_the_results": {"notes": ["The remaining notes are on the crystal's structure and ground state.", "Another structure of this formula, one built by analogy with a form of CuScSe₂, in space group C2/m, lies 10 meV per atom below the crystal."]}, "run_times": {"this_property": ["r²SCAN single point with band energies, 6 runs (16 atoms, 24 k-points): from 10 s (bands at 36 k-points) to 1.8 min (bands at 320 k-points) on 16 vCPUs (Intel Xeon), summing to 7.0 min.", "r²SCAN single point with band energies (16 atoms, 24 k-points, bands at 1 k-point): 20 s on 4 vCPUs (Intel Xeon).", "BoltzTraP2, band interpolation and Boltzmann transport (16 atoms, 9 bands, 713 irreducible k-points): 13 s on 4 vCPUs (Intel Xeon).", "Together these used 1.9 vCPU-hours."]}}